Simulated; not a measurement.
{"formula": "Tl2UPuSe4", "space_group": "P2/m", "property": "effective masses", "method": {"name": "r²SCAN+rVV10 without spin–orbit coupling or phonons, as the bare bands' conductivity masses, averaged over each edge's carriers at 300 K", "program": "The DFT code and BoltzTraP2 26.3.1"}, "notes": ["A carrier's mass is the harmonic mean over directions.", "The distance to the next band is the least at one k-point, among the states within 0.1 eV of the edge.", "The masses are averaged over magnetic domains.", "The moments are held in their order, which a real crystal may have lost at 300 K. Another order, even of nearly the same energy, can halve or double a heavy mass.", "The magnetic cell is 4 times as large as the crystal's primitive cell. That folds the bands, so the next band can be the same one, brought from another wavevector.", "In reality an actinide's 5f bands are much changed by spin–orbit coupling and by correlation, which are left out, so the figures for any edge that is made of them are only a rough guide.", "The remaining notes are on the crystal's structure and ground state.", "A partly filled 5f shell has several states in r²SCAN, and a calculation can end in one that is up to 0.1 eV per atom above the lowest, with another gap and another ranking of the magnetic orders.", "The ground state's moments on uranium and plutonium are the spins alone, without the orbital moments that spin–orbit coupling brings. The real moments on uranium and plutonium, and their order, may be quite different, or they may vanish.", "r²SCAN puts the filled 5f levels of uranium and plutonium too high and the empty ones too low, so the real gap may be much wider than r²SCAN's.", "The ground state's band edges weren't searched for again with spin–orbit coupling, so its gap with that may be too wide. The ground state's two gaps alone don't show whether spin–orbit coupling has inverted the bands.", "r²SCAN+rVV10 can choose the wrong magnetic order, or give one to a crystal that really has none."], "caution": "Some of these results are doubtful; see the notes after them.", "structure": {"cell": {"a": 7.379, "b": 4.248, "c": 8.045, "beta": 107.83}, "sites": [["Tl", "1a", 0, 0, 0], ["Tl", "1e", 0.5, 0.5, 0], ["U", "1f", 0, 0.5, 0.5], ["Pu", "1g", 0.5, 0, 0.5], ["Se", "2m", 0.2358, 0, 0.7101], ["Se", "2n", 0.2626, 0.5, 0.2903]], "relaxed_in": "r²SCAN+rVV10", "starting_structure": "a calculated one from the Alexandria database"}, "values": {"electron_mass_mₑ": 4.9, "electron_masses_by_direction_mₑ": {"at 3° from a": 2.3, "along b": 6.8, "at 3° from the normal to the ab plane": 38}, "electron_density_of_states_mass_mₑ": 5.7, "effective_density_of_conduction_states_at_300_K_per_cm3": 3.4e+20, "distance_to_the_next_conduction_band_of_its_spin_eV": 0.07, "hole_mass_mₑ": 6.5, "hole_masses_by_direction_mₑ": {"along b": 4.2, "at 5° from the normal to the bc plane": 6.0, "at 5° from c": 19}, "hole_density_of_states_mass_mₑ": 4.2, "effective_density_of_valence_states_at_300_K_per_cm3": 2.2e+20, "distance_to_the_next_valence_band_of_its_spin_eV": 0.06}, "ground_state": {"method": "r²SCAN+rVV10", "program": "dft", "energy_above_hull_meV_per_atom": 2, "magnetic_order": "antiferromagnetic", "kind_of_order_is_decided_in_this_method": false}, "notes_on_the_results": {"notes": ["The gap of these bands, 0.12 eV, is well under HSE06's, 1.26, so their edges may be other states than the real ones, or have other shapes.", "The remaining notes are on the crystal's structure and ground state.", "In its magnetic order, a distortion strains the crystal by up to 0.4%, which is averaged out in the structure that is given."], "on_the_method": {"known_error": "We have no test on magnets or on bands as narrow as its electrons' and holes', whose masses depend strongly on the functional, and whose real carriers often hop as small polarons."}}, "run_times": {"this_property": ["r²SCAN+rVV10 single point with band energies, with its SCF unconverged, 5 runs (32 atoms, 100 k-points, spin-polarised): from 47 min (bands at 320 k-points) to 70 min (bands at 36 k-points) on 16 vCPUs (Intel Xeon), summing to 4.6 h.", "r²SCAN+rVV10 single point with band energies, 5 runs (32 atoms, 100 k-points, spin-polarised): from 37 min (bands at 36 k-points) to 1.9 h (bands at 320 k-points) on 16 vCPUs, summing to 6.4 h.", "BoltzTraP2, band interpolation and Boltzmann transport (32 atoms, 20 bands, 261 irreducible k-points): 5 s on 4 vCPUs (Intel Xeon).", "Together these used 176 vCPU-hours."]}}